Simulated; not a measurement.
{"formula": "Mn2B", "space_group": "I4/mcm", "property": "relaxed structure and ground state", "method": {"name": "revPBE+D3", "program": "dft", "in_general": "The crystal is relaxed with density functional theory in a plane-wave PAW code, using revPBE+D3, with spin. That is revPBE, a GGA functional, with the D3(BJ) correction for dispersion forces. DFT starts from a learned potential's guess (PET-MAD or PET-OMat) where that lies near the starting structure, and from the starting structure too where the guess goes far. A few collinear magnetic orders are tried wherever a moment survives, and the relaxation keeps the starting symmetry unless such an order lowers it. All this is at 0 K, for perfectly ordered crystals, without zero-point energy, spin–orbit coupling or a Hubbard U."}, "structure": {"cell": {"a": 5.019, "c": 4.097}, "sites": [["Mn", "8h", 0.1597, 0.6597, 0], ["B", "4a", 0, 0, 0.25]], "relaxed_in": "revPBE+D3", "starting_structure": "a measured one from the Crystallography Open Database", "before_relaxation": {"space_group": "I4/mcm", "cell": {"a": 5.148, "c": 4.208}, "sites": [["Mn", "8h", 0.163, 0.663, 0], ["B", "4a", 0, 0, 0.25]]}}, "values": {"volume_Å3_per_atom": 8.6, "density_g_per_cm3": 7.77, "formation_energy_eV_per_atom": -0.496, "band_gap_eV": 0.0, "magnetic_order": "antiferromagnetic", "net_spin_moment_μB_per_formula_unit": 0.0, "largest_atomic_spin_moment_μB": 1.06}, "measured": ["Measured at an unlisted temperature: a = 5.148 Å and c = 4.208 Å (Acta Chemica Scandinavica, 1950; COD 1511237). The relaxed volume is 7.5% smaller. In the measured cell, the relaxed fractional coordinates put every atom within 0.03 Å of its measured place."], "notes_on_the_results": {"notes": ["Relaxed Mn₂B: space group I4/mcm, 6 atoms in the primitive cell, 8.60 Å³ per atom, 7.77 g/cm³", "Neighbours: Mn has 4 B at 2.15 Å and 11 Mn at 2.27 to 2.67 Å. B has 2 B at 2.05 Å and 8 Mn at 2.15 Å.", "Formation energy: −0.496 eV per atom, from antiferromagnetic γ-Mn (space group I4/mmm, not its usual form) and α-rhombohedral B (space group R-3m).", "Magnetism: antiferromagnetic, with no net moment. Spins are opposed in all of the Mn–Mn pairs at 2.27 Å and in all at 2.42 Å. The spins form alternating (110) layers, 1.3 to 2.3 Å apart. The moments within atomic spheres, whose radii are about 0.4 of each atom's shortest bond and so grow with it, are Mn ±1.06 and 0.00 μB.", "This is the lowest state found from 17 collinear starts. On the structure relaxed from parallel spins, rougher runs with fewer k-points give the states these energies in meV per magnetic atom, by the share of Mn–Mn pairs that are opposed: this order (all at 2.25 Å and all at 2.41 Å), −13.3; all at 2.25 Å, all at 2.41 Å and half at 2.58 Å, −11.0; all at 2.25 Å and none at 2.41 Å (0.5 μB on only half of the Mn), −2.4; no moments, 0. With each relaxed and with the full k-points, this state lies 15.6 meV per magnetic atom below the state without moments. The atoms that count as magnetic here are half of the Mn.", "Band gap (revPBE+D3): none, so it is a metal. The density of states at the Fermi level, averaged over about 0.1 eV, is 0.57 per eV per atom."]}, "run_times": {"this_calculation": ["revPBE+D3 single point, 24 runs: from 3 s (6 atoms, 9×9×9 k-mesh, light settings) to 17 s (6 atoms, 12×12×12 k-mesh, spin-polarised) on 4 vCPUs (AMD EPYC), summing to 3.0 min.", "revPBE+D3 relaxation, 4 runs (6 atoms, 9×9×9 k-mesh): from 6 s (7 steps) to 18 s (spin-polarised, 7 steps) on 4 vCPUs (AMD EPYC), summing to 56 s.", "revPBE+D3 relaxation, 2 runs (6 atoms, 9×9×9 k-mesh, spin-polarised, 8 steps): 6 to 17 s each on 16 vCPUs.", "revPBE+D3 single point with band energies (6 atoms, 12×12×12 k-mesh, bands at 621 k-points, spin-polarised): 11 s on 16 vCPUs (AMD EPYC).", "s-dftd3, D3 dispersion energies at several volumes (6 atoms): 1 s on 4 vCPUs (AMD EPYC).", "Together these used 25 vCPU-minutes."]}}